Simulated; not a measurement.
{"formula": "Ba3Sc2TaO9", "space_group": "P-3m1", "property": "magnetic ground state among collinear orders", "method": {"name": "r²SCAN", "program": "dft", "known_error": "On oxides and halides that come out as metals without a U in our tests, it told rightly whether a magnet has a net moment or is an antiferromagnet in 25 of 44, and gave moments to 32 of 38 that have no magnetic order. Its competing phases and elements may have used any of our builds. Put on one zero, their energies agreed within 0.13 meV per atom in nine of ten, but about one magnetic run in fifty ended in another state."}, "notes": ["The moments are spins alone, and a site's is that within a sphere whose radius is about 0.4 of its atom's shortest bond.", "A label such as O1 counts that element's sites, in the structure's order.", "The values with spin–orbit coupling rest on a further run, with no atom moved and the spins started along c. All the others leave it out.", "r²SCAN can give a metal moments that are too large, or that the real one lacks, and can choose the wrong order."], "caution": "Some of these results are doubtful; see the notes after them.", "values": {"magnetic_order": "ferromagnetic", "kind_of_order_is_decided_in_this_method": false, "net_moment_μB_per_formula_unit": 1.0, "magnetisation_T": 0.055, "site_moments_μB": {"O1": 0.24, "O2": 0.05}, "spin_polarisation_at_fermi_level_percent": -98, "whole_band_gap_of_the_insulating_spin_eV": 4.14, "with_spin_orbit": {"sizes_of_spin_moments_μB": {"O": {"from": 0.05, "to": 0.24}}, "net_spin_moment_μB_per_formula_unit": 1.0}, "without_it_on_the_same_k_points": {"sizes_of_spin_moments_μB": {"O": {"from": 0.05, "to": 0.24}}, "net_spin_moment_μB_per_formula_unit": 1.0}, "list_of_orders": [{"order": "parallel spins", "energy_meV_per_magnetic_atom": 0}, {"order": "spins opposed in all of the O1–O1 pairs at 7.20 Å", "energy_meV_per_magnetic_atom": 4.5}, {"order": "no moments", "energy_meV_per_magnetic_atom": 23}]}, "structure": {"cell": {"a": 5.843, "c": 7.201}, "sites": [["Ba", "1a", 0, 0, 0], ["Ba", "2d", "1/3", "2/3", 0.3292], ["Sc", "2d", "1/3", "2/3", 0.8308], ["Ta", "1b", 0, 0, 0.5], ["O", "3e", 0.5, 0, 0], ["O", "6i", 0.1612, 0.8388, 0.6593]], "relaxed_in": "r²SCAN", "starting_structure": "a calculated one from the Alexandria database"}, "ground_state": {"method": "r²SCAN", "program": "dft", "energy_above_hull_meV_per_atom": 31}, "notes_on_the_results": {"notes": ["By their coarse meshes of k-points, the list's energies can be several meV off.", "The polarisation is averaged over about 0.1 eV, and is negative since it favours the minority spin.", "The magnetic order is undecided, since the lowest states are too close to rank with confidence. One of them has opposed spins and no net moment, and the values are for another.", "This is the lowest state found from seven collinear starts. The list's distances and energies, per magnetic atom, are from rougher runs with fewer k-points, on the structure relaxed from parallel spins. With the full k-points, and relaxed only where that promised a gain, the best other state lies 1.4 meV per magnetic atom higher. The atoms that count as magnetic here are 1/3 of the O.", "The ground state's Fermi level lies about 0.2 eV below a gap of about 3.7 eV, with 1 hole between them for every 15 atoms. It is a half-metal, with its gap in the majority spin. The crystal's carriers and moments are those of holes in its anions' p bands. A functional without exact exchange spreads such holes too far, and so can a hybrid on the same symmetric structure. A real crystal would probably trap them, on single anions or in bonds between two, and not be a magnetic metal."]}}